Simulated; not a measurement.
{"formula": "As2Se3", "space_group": "P2_1/c", "property": "point defect", "of": {"defect": "interstitial Ru"}, "method": {"name": "r²SCAN+rVV10 supercell at one k-point, searched from several starting structures in PBEsol, corrected for its size, and set against HSE06's band edges, with the energies of the states that are stable or nearly so from a larger supercell of 120 atoms", "program": "VASP 6.6.1, with our DFT code for the band edges and the permittivity, and pydefect 0.10.1 for the correction", "known_error": "Twenty-nine levels of Ti to Cu, nearly all in tetrahedral semiconductors, were 0.2 eV from measured ones on average, but both in gaps of over 3.5 eV were 0.8 too high; formation energies were 0.5 eV off for Schottky and Frenkel pairs, nearly all in halides, and a like calculation of neutral oxygen vacancies was 0.8 eV off; those tests had no larger supercell and no 4d or 5d guest."}, "notes": ["Charges from +4 to −2 were calculated, in a supercell of 60 atoms whose images lie 10.0 Å apart. There, at one mean-value k-point, away from Γ, VASP relaxed 91 defect structures with PBEsol, and then, with r²SCAN+rVV10, the best at each charge that the defect held. A relaxation stops, often at its first step in the second functional, once it is predicted to gain under 4 meV more in the first or 8 meV in the second, and that gain is counted. One that runs out of steps may have up to 50 meV left. The size correction (after Kumagai and Oba) uses a static permittivity of 7.4 to 14.9 by axis.", "The remaining notes are on the crystal's structure and ground state.", "The gap in r²SCAN+rVV10 is typically 20 to 30% too narrow, by our tests."], "caution": "Some of these results are doubtful; see the notes after them.", "structure": {"cell": {"a": 4.327, "b": 10.001, "c": 12.799, "beta": 109.23}, "sites": [["As", "4e", 0.1074, 0.1756, 0.4892], ["As", "4e", 0.374, 0.1972, 0.7646], ["Se", "4e", 0.1291, 0.6195, 0.5972], ["Se", "4e", 0.3164, 0.0914, 0.3468], ["Se", "4e", 0.4409, 0.7022, 0.3782]], "relaxed_in": "r²SCAN+rVV10", "starting_structure": "a measured one from the Crystallography Open Database"}, "values": {"host_band_gap_eV": 2.0, "stable_charges": null, "transition_levels": [{"charges": "+2/+1", "above_valence_band_eV": 0.85, "below_conduction_band_eV": 1.15}, {"charges": "+1/0", "above_valence_band_eV": null, "below_conduction_band_eV": null}, {"charges": "0/-1", "above_valence_band_eV": null, "below_conduction_band_eV": null}, {"charges": "-1/-2", "above_valence_band_eV": 1.3, "below_conduction_band_eV": 0.7}], "formation_energy_with_fermi_level_at_valence_band_top_eV": {"+4": 1.41, "+3": 1.06, "+2": 0.68, "+1": 1.54, "0": null, "-1": 3.73, "-2": 5.03}, "formation_energy_with_fermi_level_in_mid_gap_eV": null, "growth_for_these_energies": {"favours_the_defect": "most", "chemical_potentials_from_elements_at_0_K_eV": {"Ru": -1.4}, "in_equilibrium_with": ["solid RuSe₂ from the Materials Project", "solid RuAsSe from our own calculations"]}, "unpaired_electrons": {"+2": 0, "+1": 1, "0": 0, "-1": 1, "-2": 0}}, "ground_state": {"method": "r²SCAN+rVV10", "program": "our DFT code", "energy_above_hull_meV_per_atom": 0, "magnetic_order": "none"}, "notes_on_the_results": {"notes": ["Aligned by the mean electrostatic potential, HSE06's valence-band top lies 0.24 eV below r²SCAN+rVV10's, and its conduction-band bottom 0.27 eV above r²SCAN+rVV10's, whose gap is 1.49 eV with the supercell's settings. Unless it is said below, a deep level stays put while those edges move, so its depth changes by that edge's shift.", "With r²SCAN+rVV10, VASP also relaxed the states that are stable or nearly so in a larger supercell, of 120 atoms whose images lie 15.7 Å apart, and corrected them likewise. That changed their energies by +0.17 eV at +3, +0.04 eV at +2, −0.01 eV at +1, +0.05 eV at 0, −0.11 eV at −1 and −0.15 eV at −2. The results include those changes, while the structures, the relaxation that follows a capture and any other state's energy are the first cell's. Counting from the valence-band top, the first cell alone gave (+2/+1) at 0.90 eV; (+1/−1) at 1.15 eV; (−1/−2) at 1.34 eV. Not all of that is settled.", "At a charge of +2, it has 6 Se at 2.51 to 2.58 Å. At a charge of +1, with one unpaired electron and 64% of the atoms' spin on one Ru, it has 6 Se at 2.50 to 2.66 Å. At a charge of −1, with one unpaired electron and 57% of the atoms' spin on one Ru, it has 3 As at 2.36 to 2.53 Å and 3 Se at 2.46 to 2.50 Å, and one Se atom has moved 0.7 Å off its site. At a charge of −2, it has 3 As at 2.32 to 2.52 Å and 3 Se at 2.51 to 2.57 Å, and one Se atom has moved 0.8 Å off its site.", "At a charge of 0 it or the atoms near it can rearrange, but the best such structure that was found misses being stable by 0.12 eV where it comes nearest: it has 3 As at 2.45 Å and 4 Se at 2.49 to 2.67 Å.", "From its element at 0 K, whatever else that would form, it costs 1.40 eV less.", "The following capture's numbers are only for information, and aren't settled, since the energy of one of its two charges isn't. At a charge of 0 the defect can capture an electron from the conduction-band bottom, which frees 1.02 eV. The atoms then move, by 10.1 amu^½ Å in mass-weighted distance, and give 0.46 eV to phonons, so the emission peaks at 0.56 eV. Of that relaxation, 0.02 eV is the correction for the cell's size, mostly for the ions' polarisation beyond it. The motion and its forces are only those within the cell. By the forces that set off that motion, the phonons' mean energy is 13 meV, and so the Huang–Rhys factor is 36. That makes the band 0.18 eV wide at half its height in the cold, and 0.37 eV at 300 K. The two states' parabolas cross 0.17 eV up, which is the classical barrier to capture without light. Any error in HSE06's gap passes into these energies. This capture is at the level (0/−1), 0.98 eV above the valence-band top and 1.02 eV below the conduction-band bottom. That isn't among the levels above, since the state at a charge of 0 misses being stable by 0.12 eV where it comes nearest. In that state, it has 3 As at 2.45 Å and 4 Se at 2.49 to 2.67 Å.", "At a charge of +4 and −2 at least one starting structure didn't settle, or rearranged the whole cell, and is left out. Where Ru has a partly filled d or f shell, its levels are less sure, since r²SCAN misplaces such a shell.", "The closed shell at a charge of 0 came out unstable beside a stable open one, from whose structure it wasn't started. So a lower form or spin of it may have been missed, and its energy and levels aren't settled. That charge may be the lowest in mid-gap, so the energy there isn't settled.", "These numbers aren't settled, and are only for information. The charges that came out stable are +2, +1, −1 and −2. With the Fermi level at the valence-band top, the formation energy came out at 2.75 eV at a charge of 0. Counted from the valence-band top, the runs put the level (+1/−1) at 1.09 eV. In mid-gap the formation energy came out at 2.54 eV.", "The size correction reaches 2.3 eV in the first supercell, so the energy at a charge of +4 is less sure. Each charge's spin was chosen at a k-point that splits degenerate levels, and in PBEsol unless another came close there, so a higher one may be the true one. Only its likeliest places were calculated, so a lower one may have been missed. Only the nearest neighbours are listed, so longer bonds may be left out.", "This defect has no settled list of stable charges in r²SCAN+rVV10, HSE06 or DD-RSH-CAM, so the functionals aren't compared on those, or on whether it has donor or acceptor levels. Of the levels that can be compared, (+2/+1) differs most: r²SCAN+rVV10, HSE06 and DD-RSH-CAM put it 42%, 47% and 46% of the way up their gaps, and differ by 5% of the gap. Levels that aren't settled in r²SCAN+rVV10, HSE06 or DD-RSH-CAM are left out of this comparison, and the functionals may differ more on those. These results aren't independent: each hybrid starts from r²SCAN+rVV10's structures and spins and tries no other charge, and r²SCAN+rVV10 takes HSE06's band edges."]}, "run_times": {"this_property": ["Our DFT code, r²SCAN single point (20 atoms, 20 k-points): 11 s on 4 vCPUs (AMD EPYC).", "Our DFT code, r²SCAN single point (20 atoms, 84 k-points): 28 s on 16 vCPUs (Intel Xeon).", "Our DFT code, r²SCAN single point with band energies, 4 runs (20 atoms): from 7 s (48 k-points, bands at 4 k-points) to 19 s (20 k-points, bands at 61 k-points) on 16 vCPUs, summing to 57 s.", "Our DFT code, HSE06 single point with band energies (20 atoms, 24 k-points, bands at 6 k-points): 3.5 min on 32 vCPUs (AMD EPYC).", "Our DFT code, r²SCAN DFPT Γ-point phonons, permittivity and Born charges with their ground state (20 atoms, 45 k-points, 140-point k-mesh for the density and further k-points of its own for the field's response): 4.2 min on 16 vCPUs (AMD EPYC).", "pydefect, finite-size charge corrections, 86 runs: 2 to 3 s each on 4 vCPUs, summing to 3.1 min.", "Its runs, timed or not, include those on the perfect crystal, and any on an element, but not those behind its hull of competing phases."]}}